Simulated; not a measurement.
{"formula": "Ce6Si4S17", "space_group": "P-1", "property": "a calculation that gave no result", "of": "relaxed structure and ground state", "method": {"name": "vdW-DF-cx", "program": "VASP 6.6.1", "in_general": "The crystal is relaxed with density functional theory in VASP, a plane-wave PAW code, using vdW-DF-cx, a nonlocal van der Waals functional, with spin. DFT starts from a learned potential's guess (PET-MAD or PET-OMat) where that lies near the starting structure, and from the starting structure too where the guess goes far. A few collinear magnetic orders are tried wherever a moment survives, and the relaxation keeps the starting symmetry unless such an order lowers it. All this is at 0 K, for perfectly ordered crystals, without zero-point energy, spin–orbit coupling or a Hubbard U. VASP gives the energies, forces and stresses, and our own optimiser moves the atoms and the cell, with the stress corrected for the finite cutoff."}, "notes": ["Its times may leave out other runs that it had begun."], "structure": {"relaxed_in": null, "starting_structure": "a measured one from the Crystallography Open Database", "before_relaxation": {"space_group": "P-1", "cell": {"a": 8.958, "b": 10.002, "c": 14.265, "alpha": 82.19, "beta": 86.89, "gamma": 89.51}, "sites": [["Ce", "2i", 0.0225, 0.2687, 0.4591], ["Ce", "2i", 0.0816, 0.5789, 0.1666], ["Ce", "2i", 0.1061, 0.8846, 0.8183], ["Ce", "2i", 0.3303, 0.9135, 0.3421], ["Ce", "2i", 0.372, 0.569, 0.6733], ["Ce", "2i", 0.4467, 0.2395, 0.0006], ["Si", "2i", 0.2311, 0.9382, 0.0987], ["Si", "2i", 0.25, 0, 0.5846], ["Si", "2i", 0.2513, 0.559, 0.9227], ["Si", "2i", 0.2735, 0.5567, 0.3949], ["S", "2i", 0.0097, 0.8719, 0.1133], ["S", "2i", 0.0137, 0.9964, 0.6229], ["S", "2i", 0.0422, 0.6473, 0.9524], ["S", "2i", 0.0718, 0.6453, 0.721], ["S", "2i", 0.1059, 0.7, 0.346], ["S", "2i", 0.1841, 0.4821, 0.5327], ["S", "2i", 0.2477, 0.1134, 0.1681], ["S", "2i", 0.2585, 0.3851, 0.8502], ["S", "2i", 0.2946, 0.8095, 0.5402], ["S", "2i", 0.2972, 0.4107, 0.3047], ["S", "2i", 0.3117, 0.1351, 0.4627], ["S", "2i", 0.3215, 0.9808, 0.9572], ["S", "2i", 0.3407, 0.5015, 0.0567], ["S", "2i", 0.3555, 0.0297, 0.7074], ["S", "2i", 0.3674, 0.7844, 0.1666], ["S", "2i", 0.3855, 0.7114, 0.8395], ["S", "2i", 0.4818, 0.652, 0.3981]]}}, "notes_on_the_results": {"notes": ["The electrons did not reach self-consistency."]}, "run_times": {"this_calculation": ["The learned potential PET-MAD, first guess at the structure, which DFT may not use (54 atoms): 14 s on 4 vCPUs (Intel Xeon).", "VASP, vdW-DF-cx single point, with its SCF unconverged, 2 runs (54 atoms, 4 k-points, spin-polarised, light settings): 2.3 to 3.0 h each on 32 vCPUs.", "VASP, check of an input that wasn't run, unfinished: 1 s on 32 vCPUs (AMD EPYC).", "Together these used 169 vCPU-hours."]}}